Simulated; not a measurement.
{"formula": "SrY2Se4", "space_group": "Pnma", "property": "band gap under pressure", "method": {"name": "r²SCAN+rVV10, from cells of slightly less and more volume with the shape and atoms relaxed, at 0 K", "program": "dft", "known_error": "In our tests of r²SCAN on nine mostly stiff crystals without moments, the gap's dE/d ln V was on average 1.0 eV from the measured one and its dE/dP 7 meV per GPa, though a soft crystal's error per GPa can be many times that."}, "notes": ["The remaining notes are on the crystal's structure and ground state.", "The gap in r²SCAN+rVV10 is typically 20 to 30% too narrow, by our tests."], "structure": {"cell": {"a": 12.524, "b": 4.127, "c": 14.901}, "sites": [["Sr", "4c", 0.2409, 0.25, 0.1648], ["Y", "4c", 0.0643, 0.25, 0.3896], ["Y", "4c", 0.0826, 0.25, 0.9017], ["Se", "4c", 0.09, 0.25, 0.5782], ["Se", "4c", 0.2939, 0.25, 0.8265], ["Se", "4c", 0.3692, 0.25, 0.5298], ["Se", "4c", 0.4747, 0.25, 0.2843]], "relaxed_in": "r²SCAN+rVV10", "starting_structure": "a calculated one from the Materials Project"}, "values": {"gap_slope_with_pressure_meV_per_GPa": -56.7, "gap_slope_with_log_volume_eV": 3.16, "least_direct_gap_slope_with_log_volume_eV": 3.16, "hydrostatic_bulk_modulus_GPa": 55.6}, "ground_state": {"method": "r²SCAN+rVV10", "program": "dft", "energy_above_hull_meV_per_atom": 0, "band_gap_eV": 1.78, "magnetic_order": "none"}, "notes_on_the_results": {"notes": ["With 2% less and more volume (steps of 0.02 in ln V), and the shape and atoms relaxed, the pressure changes by +1.15 and −1.08 GPa, which is a bulk modulus of 55.6 GPa. Each 1% of volume changes a by 0.46%, b by 0.28% and c by 0.26%.", "The r²SCAN+rVV10 gap changes by −65 meV when squeezed and by +61 meV when stretched, so dE/d ln V is 3.16 eV and dE/dP is −56.7 meV per GPa.", "The gap stays direct, so the least direct gap has nearly the same slope."]}, "run_times": {"this_property": ["r²SCAN+rVV10 relaxation in a fixed cell, 6 runs (28 atoms, 60 k-points): from 24 s (1 step) to 61 s (5 steps) on 16 vCPUs (AMD EPYC), summing to 4.5 min.", "r²SCAN+rVV10 single point with band energies, 3 runs (28 atoms, 12 k-points, bands at 21 k-points): 20 to 24 s each on 16 vCPUs (AMD EPYC), summing to 66 s.", "Together these used 89 vCPU-minutes."]}}